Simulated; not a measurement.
{"formula": "BiNi2ScO6", "space_group": "R3", "property": "piezoelectric response", "method": {"name": "r²SCAN+U (U = 2.4 eV on Ni), from the Berry phases and stresses of strained cells, the Born charges and the vibrations at Γ, at 0 K, with those charges from Berry phases, and with the electronic permittivity in HSE06, in its magnetic order", "program": "dft", "known_error": "In our tests of r²SCAN on three crystals like wurtzite, d₃₃ was 2 to 20% from the measured one, and a soft crystal's coefficients, or those whose electrons' and atoms' parts largely cancel, can be much further off; none of those tests was on a magnet."}, "notes": ["Perturbation theory here doesn't take r²SCAN with spin, so the electronic permittivity, on which k² and g rest in part, is HSE06's. In our tests HSE06's electronic permittivity was 5% below the measured one in MnO, and 7 to 25% below PBEsol+U's in four oxides.", "The coefficients are the independent ones of one domain, in Voigt's notation, with x along a and y in the plane of a and b. e is for a held strain, and d for a free crystal. Both change sign in the inverted crystal.", "The values leave out spin–orbit coupling.", "The remaining notes are on the crystal's structure and ground state.", "In our tests on oxides of divalent Mn or Ni, the gap in r²SCAN with a U was mostly too narrow, by up to 1.8 eV.", "r²SCAN+U can choose the wrong magnetic order, or give one to a crystal that really has none."], "caution": "Some of these results are doubtful; see the notes after them.", "structure": {"cell": {"a": 5.264, "c": 14.206}, "sites": [["Bi", "3a", 0, 0, 0], ["Ni", "3a", 0, 0, 0.2038], ["Ni", "3a", 0, 0, 0.7028], ["Sc", "3a", 0, 0, 0.4963], ["O", "9b", 0.0357, 0.6751, 0.7697], ["O", "9b", 0.0375, 0.3615, 0.2703]], "relaxed_in": "r²SCAN+U (U = 2.4 eV on Ni)", "starting_structure": "a calculated one from the Alexandria database"}, "values": {"largest_longitudinal_e_C_per_m2": 0.72, "largest_longitudinal_d_pC_per_N": 3.5, "largest_shear_d_pC_per_N": 4.5, "size_of_hydrostatic_d_pC_per_N": 2.5, "largest_longitudinal_g_mV_m_per_N": 27.1, "largest_thickness_coupling_k2_percent": 1.7, "largest_shear_thickness_coupling_k2_percent": 1.3, "largest_clamped_film_e31f_C_per_m2": 0.61, "largest_harvesting_figure_GPa": 3.2, "e_C_per_m2": {"e11": -0.02, "e14": -0.04, "e15": -0.31, "e22": -0.21, "e31": 0.21, "e33": 0.72}, "d_pC_per_N": {"d11": -0.2, "d14": -0.5, "d15": -3.4, "d22": -1.3, "d31": -0.5, "d33": 3.5}, "elastic_constants_GPa": {"C11": 286, "C12": 135, "C13": 119, "C33": 237, "C44": 88.0, "C14": -4.7, "C15": 0.0}}, "ground_state": {"method": "r²SCAN+U", "program": "dft", "energy_above_hull_meV_per_atom": 7, "magnetic_order": "ferrimagnetic"}, "notes_on_the_results": {"notes": ["The longitudinal e is largest in size along c, at +0.72 C/m². Of that, −0.21 comes from the electrons with the atoms held, and +0.93 from the atoms' shifts.", "A plate's most nearly longitudinal thickness vibration has a coupling k² of up to 1.7%, with the plate's normal along c. Along it, the static permittivity with the cell held is 14.5, and the stiffness against stretching is 237 GPa. A shear thickness vibration's k² is up to 1.3%, with the normal along (x, y, z) = (−0.02, 0.52, 0.85). Its motion is along (x, y, z) = (−0.07, 0.80, −0.60), with an e of 0.35 C/m² in size and a stiffness at zero field of 74.5 GPa. The static permittivity along that normal is 14.0.", "In a film that its substrate holds in the plane, the transverse coefficient e₃₁,f, which is the charge on its faces for a stretch in the plane, is up to 0.61 C/m² in size, with the film's normal along (x, y, z) = (0.80, 0.00, 0.60). With that normal, e₃₁,f is +0.61 C/m² for a stretch along (x, y, z) = (−0.57, −0.29, 0.77), against +0.11 for one across that. Of the +0.61, −0.06 comes from the electrons with the atoms held, and +0.67 from the atoms' shifts. The harvesting figure e₃₁,f²/ε is up to 3.2 GPa, with the normal along (x, y, z) = (−0.36, 0.73, 0.58), where the film's relative permittivity is 13.4.", "In size, the largest longitudinal d is 3.5 pC/N, along c. The largest voltage coefficient g of a plate with electrodes on its faces, which is d over the free crystal's permittivity, both along its normal, is 27.1 mV m/N, along c. The largest shear coefficient of any cut is 4.5 pC/N in size, with the field along (x, y, z) = (0.00, 0.55, 0.84), and the shear in a plane that contains the field. The hydrostatic coefficient, which is the polarisation that an equal pressure on all sides gives, is 2.5 pC/N in size. For a field along the polar axis, in whichever sense gives the larger result, the least of the three principal strain coefficients is −0.5 pC/N. That is no further from zero than its error of 0.8 pC/N, so its sign isn't settled.", "For comparison, the crystal was relaxed again and calculated wholly in PBEsol, with a U of 6.2 eV on Ni. Its volume there is 0.2% smaller. Its gap on the k-mesh is then 1.35 eV. That gives a largest longitudinal e of 0.69 C/m² and d of 3.5 pC/N. That relaxation, and any run in PBEsol with phonons or Berry phases, count in this record's times, but not in its values.", "The remaining notes are on the crystal's structure and ground state.", "Its opposed Ni moments are equal, as in an antiferromagnet, and it counts as ferrimagnetic only because no symmetry relates their sites."]}, "run_times": {"this_property": ["r²SCAN+U finite-difference Γ-point phonons with their ground state (10 atoms, 5×5×5 k-mesh, spin-polarised): 2.3 min on 16 vCPUs (Intel Xeon).", "r²SCAN+U single point with Berry-phase polarisation, 2 runs (10 atoms, spin-polarised): 24 s (6×6×6 k-mesh) and 35 s (7×7×7 k-mesh) on 4 vCPUs.", "r²SCAN+U single point with Berry-phase polarisation, 24 runs (10 atoms, spin-polarised): from 13 s (6×6×6 k-mesh) to 34 s (7×7×7 k-mesh) on 16 vCPUs (AMD EPYC), summing to 7.7 min.", "HSE06 single point (10 atoms, 50 k-points, spin-polarised): 23 s on 16 vCPUs (AMD EPYC).", "HSE06 DFPT permittivity and Born charges with their ground state (10 atoms, 50 k-points, further k-points of its own for the field's response, spin-polarised): 3.3 min on 16 vCPUs (AMD EPYC).", "PBEsol+U single point, 2 runs (10 atoms, spin-polarised): 9 s (98 k-points) and 22 s (7×7×7 k-mesh) on 4 vCPUs (AMD EPYC).", "PBEsol+U relaxation (10 atoms, 98 k-points, spin-polarised, 5 steps): 14 s on 4 vCPUs (AMD EPYC).", "PBEsol+U single point with band energies (10 atoms, 7×7×7 k-mesh, bands at 92 k-points, spin-polarised): 14 s on 16 vCPUs (AMD EPYC).", "PBEsol+U single point with band energies (10 atoms, 7×7×7 k-mesh, bands at 18 k-points, spin-polarised): 18 s on 4 vCPUs (AMD EPYC).", "PBEsol+U DFPT Γ-point phonons, permittivity and Born charges with their ground state (10 atoms, 6×6×6 k-mesh, further k-points of its own for the field's response, spin-polarised): 74 s on 16 vCPUs (AMD EPYC).", "PBEsol+U single point with Berry-phase polarisation (10 atoms, 7×7×7 k-mesh, spin-polarised): 16 s on 4 vCPUs (AMD EPYC).", "PBEsol+U single point with Berry-phase polarisation, 4 runs (10 atoms, 7×7×7 k-mesh, spin-polarised): 17 to 20 s each on 16 vCPUs (AMD EPYC), summing to 76 s.", "Together these used 4.5 vCPU-hours."]}}